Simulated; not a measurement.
{"formula": "C6H3Li2N3O7", "space_group": "P2_1", "property": "Seebeck coefficient against doping and temperature", "of": {"carriers": "electrons"}, "method": {"name": "Boltzmann equation at a constant relaxation time, on r²SCAN's bands with spin–orbit coupling and without rVV10", "program": "The DFT code and BoltzTraP2 26.3.1", "known_error": "In our only tests with gaps over 1 eV in r²SCAN, on three oxides and TiCoSb, whose gaps reach 2.2 eV, it fell short of all 14 measured coefficients, typically by a third. Our checks add no k-points between the lines that a note describes, so a value can occasionally be off by several times what they show, above all where many bands cross near an edge, as in a supercell."}, "notes": ["Each mass is that of one parabolic band with as many electrons and the same conductivity or Seebeck coefficient.", "While one sign of carrier conducts, the coefficient depends on how the relaxation time changes with energy, and not on its length. The second set of values has scattering in proportion to the density of states, which in doped crystals missed measurements by more, nearly always falling short, and sometimes had the wrong sign.", "The highest power factor is sought among the dopings of 10¹⁷ to 10²¹ per cm³ that give the coefficient the carriers' own sign, and leave the Fermi level within 0.5 eV of the gap.", "Doping only moves the Fermi level in the static crystal's bands, which is crude at 10²¹ per cm³. Phonon drag and polarons are left out, and whether the crystal can be so doped or so heated isn't calculated.", "The remaining notes are on the crystal's structure and ground state.", "The gap in r²SCAN+rVV10 is typically 20 to 30% too narrow, by our tests."], "caution": "Some of these results are doubtful; see the notes after them.", "values": {"net_doping_per_cm3": [1e+18, 1e+19, 1e+20, 1e+21], "seebeck_coefficient_microvolt_per_K": {"300 K": [-683, -485, -287, -100], "600 K": [-743, -544, -346, -149], "900 K": [-771, -573, -374, -174]}, "seebeck_coefficient_with_scattering_by_density_of_states_microvolt_per_K": {"300 K": [-657, -459, -261, -66], "600 K": [-712, -514, -315, -116], "900 K": [-745, -546, -348, -148]}, "seebeck_coefficient_by_axis_microvolt_per_K": {"best conducting": {"300 K": [-685, -487, -290, -104], "600 K": [-745, -546, -348, -151], "900 K": [-772, -574, -375, -174]}, "second": {"300 K": [-679, -481, -283, -91], "600 K": [-737, -538, -340, -142], "900 K": [-766, -567, -368, -168]}, "third": {"300 K": [null, null, null, null], "600 K": [null, null, null, null], "900 K": [null, null, null, null]}}, "conductivity_over_relaxation_time_1e18_per_ohm_m_s": {"300 K": [0.0061, 0.061, 0.6, 5.1], "600 K": [0.0044, 0.044, 0.43, 3.7], "900 K": [0.0032, 0.031, 0.31, 2.7]}, "conductivity_over_relaxation_time_by_axis_1e18_per_ohm_m_s": {"best conducting": {"300 K": [0.013, 0.13, 1.2, 11], "600 K": [0.0092, 0.092, 0.91, 7.9], "900 K": [0.0067, 0.067, 0.66, 5.8]}, "second": {"300 K": [0.0055, 0.055, 0.54, 4.4], "600 K": [0.0038, 0.038, 0.37, 3.1], "900 K": [0.0027, 0.026, 0.26, 2.3]}, "third": {"300 K": [null, null, null, null], "600 K": [null, null, null, null], "900 K": [null, null, null, null]}}, "fermi_level_above_the_conduction_band_bottom_eV": {"300 K": [-0.15, -0.09, -0.03, 0.06], "600 K": [-0.35, -0.23, -0.11, 0.02], "900 K": [-0.58, -0.4, -0.22, -0.02]}, "conductivity_mass_in_electron_masses": {"300 K": [4.6, 4.6, 4.7, 5.5], "600 K": [6.4, 6.5, 6.5, 7.6], "900 K": [8.9, 9.0, 9.1, 10]}, "seebeck_mass_in_electron_masses": {"300 K": [4.3, 4.3, 4.3, 3.6], "600 K": [3.5, 3.4, 3.4, 3.0], "900 K": [2.9, 2.9, 2.8, 2.5]}, "highest_power_factor_over_relaxation_time_1e10_W_per_m_K2_s": {"300 K": 6.7, "600 K": 8.8, "900 K": 8.5}, "doping_at_that_power_factor_per_cm3": {"300 K": 4e+20, "600 K": 6e+20, "900 K": 8e+20}, "seebeck_coefficient_at_that_power_factor_microvolt_per_K": {"300 K": -174, "600 K": -192, "900 K": -198}, "gap_of_these_bands_eV": 2.86}, "structure": {"cell": {"a": 4.637, "b": 15.447, "c": 5.984, "beta": 96.22}, "sites": [["Li", "2a", 0.1692, 0, 0.3032], ["Li", "2a", 0.2663, 0.9301, 0.8617], ["C", "2a", -0.0008, 0.261, 0.0615], ["C", "2a", 0.1037, 0.1764, 0.1024], ["C", "2a", 0.0597, 0.3234, 0.8754], ["C", "2a", 0.1444, 0.6689, 0.5857], ["C", "2a", 0.2541, 0.7518, 0.6304], ["C", "2a", 0.2954, 0.1227, 0.9631], ["O", "2a", 0.0812, 0.8911, 0.1407], ["O", "2a", -0.0097, 0.4705, 0.4049], ["O", "2a", 0.3112, 0.0446, 1.0066], ["O", "2a", 0.2507, 0.3038, 0.744], ["O", "2a", 0.4282, 0.1602, 0.8147], ["O", "2a", 0.3659, 0.4154, 0.2729], ["O", "2a", 0.4146, 0.491, 0.5815], ["N", "2a", -0.0278, 0.6321, 0.7203], ["N", "2a", 0.1824, 0.7961, 0.8049], ["N", "2a", 0.2616, 0.4588, 0.4197], ["H", "2a", 0.2006, 0.6321, 0.4426], ["H", "2a", 0.3428, 0.2367, 0.7814], ["H", "2a", 0.4002, 0.7832, 0.5257]], "relaxed_in": "r²SCAN+rVV10", "starting_structure": "a measured one from the Crystallography Open Database"}, "ground_state": {"method": "r²SCAN+rVV10", "program": "dft", "energy_above_hull_meV_per_atom": 351, "magnetic_order": "none"}, "notes_on_the_results": {"notes": ["The bands have a gap of 2.86 eV, against a gap of 2.86 eV without spin–orbit coupling.", "The sums count the calculated bands' states within 1.2 eV of the band edges, with BoltzTraP2's limit on the Fermi function's argument (fd._FD_XMAX) set to 60. For the second set, our script finds the mean squared velocity at each energy in bins of 0.005 meV, on up to eight randomly shifted k-meshes.", "BoltzTraP2 interpolated the bands from 342 k-points that symmetry leaves distinct, and misses further points near the edges by about 1 meV. The crystal's lattice planes lie up to 15.4 Å apart, so each k-point near a band edge was put on a line of 16 across the zone, at right angles to those planes. As a check, the sums were repeated with lines of half as many, and with a Fourier series that is smoother from one line to the next, each time with other random shifts. That changes the given tables of Seebeck coefficients and conductivities by 3% or less, with a coefficient's size taken as at least 86 μV/K and at most 500. Any that it changes by over 5%, or doesn't give, is null, as is an axis's coefficient wherever its conductivity is. So is any mass or power factor that rests on one, or itself changes by over 10%, or whose best doping isn't settled.", "The values without an axis are for grains of all orientations side by side. In so low a symmetry the axes are the conductivity's principal ones, which are found anew at each doping and temperature. It can conduct under 5% as well along the third as it does at best, so the coefficient there is of little use.", "The remaining notes are on the crystal's structure and ground state.", "Its volume ends 5% smaller than in the measured structure from which it began."]}, "run_times": {"this_property": ["r²SCAN single point (42 atoms, 20 k-points): 26 s on 4 vCPUs (AMD EPYC).", "r²SCAN single point (42 atoms, 96 k-points): 25 s on 16 vCPUs (AMD EPYC).", "r²SCAN single point with band energies, 3 runs (42 atoms, 20 k-points): from 11 s (bands at 10 k-points) to 26 s (bands at 80 k-points) on 16 vCPUs (AMD EPYC), summing to 56 s.", "r²SCAN+SOC single point with band energies, 2 runs (42 atoms, 20 k-points): 97 s (bands at 72 k-points) and 1.8 min (bands at 39 k-points) on 16 vCPUs (Intel Xeon).", "r²SCAN+SOC single point with band energies, 2 runs (42 atoms, 20 k-points): 3.9 min (bands at 138 k-points) and 5.7 min (bands at 139 k-points) on 16 vCPUs (Intel Xeon).", "BoltzTraP2, band interpolation and Boltzmann transport, 3 runs (42 atoms, 30 bands): from 20 s (190 irreducible k-points) to 39 s (342 irreducible k-points) on 4 vCPUs (AMD EPYC), summing to 93 s.", "Together these used 3.9 vCPU-hours."]}}